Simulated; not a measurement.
{"formula": "HfWO4", "space_group": "Cmmm", "property": "altermagnetism and spin splitting", "method": {"name": "r²SCAN+U (U = 3 eV on W)", "program": "dft", "known_error": "Its classing of a given order agreed with a second analysis for all 137 antiferromagnets in our tests, so it is as sure as the calculated order and structure."}, "notes": ["These values belong to the calculated collinear order, which may well not be the real one, and another order would have others.", "The values leave out spin–orbit coupling.", "The remaining notes are on the crystal's structure and ground state.", "The gap in r²SCAN+U may be too narrow, but a U on Mo or W can also open a gap in a crystal that is really a metal.", "The magnetic orders were compared without spin–orbit coupling, which is strong on W, and can change which is lowest.", "r²SCAN+U can choose the wrong magnetic order, or give one to a crystal that really has none."], "caution": "The crystal's structure or ground state is in some doubt; see the notes after the results.", "structure": {"cell": {"a": 6.707, "b": 6.792, "c": 3.211}, "sites": [["Hf", "2a", 0, 0, 0], ["W", "2c", 0.5, 0, 0.5], ["O", "4h", 0.1996, 0, 0.5], ["O", "4i", 0, 0.3049, 0]], "relaxed_in": "r²SCAN+U (U = 3 eV on W)", "starting_structure": "a calculated one from the Alexandria database"}, "values": {"is_altermagnet": false, "largest_spin_moment_within_a_sphere_μB": 0.95}, "ground_state": {"method": "r²SCAN+U", "program": "dft", "energy_above_hull_meV_per_atom": 67, "magnetic_order": "antiferromagnetic"}, "notes_on_the_results": {"notes": ["In the calculated order, spins are opposed in all of the W–W pairs at 3.21 Å. The real crystal's pattern can be another.", "It isn't an altermagnet, since a translation takes one spin's atoms to the other's, which makes the two spins' bands the same at every k-point. None of the orders that were searched is one.", "The remaining notes are on the crystal's structure and ground state.", "A U works against bonds between atoms of Mo or W, and favours moments in their place: in our tests with r²SCAN, it removed the pairs of MoO₂'s measured structure, and took the real La₂Mo₂O₇ from 9 to 67 meV per atom above the hull. Here such atoms have moments and lie near enough to bond, so those moments, the structure and any gap may be false, and the crystal may seem more stable than it is."]}}